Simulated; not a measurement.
{"formula": "AlP", "space_group": "P6_3mc", "property": "surface energy and band edges", "of": {"face": "(2 1 -3 0)", "termination": "AlP, with AlP at 0.42 Å beneath it as cut"}, "method": {"name": "r²SCAN on a slab, with HSE06 for the band edges that are marked so", "program": "dft", "known_error": "In our tests on ten faces, ionisation energies were on average 0.4 eV off in HSE06 and 0.8 in r²SCAN, and up to 1.1 and 1.7 too low (MgO), and seven faces' affinities 0.3 and 0.4 eV off on average, and up to 0.9 and 1.2; the surface energy is untested."}, "notes": ["The band edges are the crystal's own, and leave out the face's states in the gap.", "The cut breaks 9.2 Al–P (2.37 Å) bonds per nm², for the two new faces together.", "The slab is bare and stoichiometric. A learned potential (PET-OMat) chose its cut and starting positions, from which r²SCAN relaxed it, with its middle held. A reconstruction may have been missed.", "The remaining notes are on the crystal's structure and ground state.", "The gap in r²SCAN is typically 20 to 30% too narrow, by our tests."], "structure": {"cell": {"a": 3.868, "c": 6.35}, "sites": [["Al", "2b", "1/3", "2/3", 0], ["P", "2b", "1/3", "2/3", 0.3748]], "relaxed_in": "r²SCAN", "starting_structure": "a calculated one from the Alexandria database", "slab": {"atoms": 52, "thickness_A": 16.5, "surface_cell": {"a": 6.35, "b": 10.23, "gamma": 90.0}}}, "values": {"surface_energy_J_per_m2": 0.96, "ionisation_energy_eV": 5.84, "electron_affinity_eV": 3.54, "ionisation_energy_hse06_eV": 6.09, "electron_affinity_hse06_eV": 3.42, "gap_at_face_eV": 2.2, "empty_surface_states_below_conduction_bottom_eV": 0.1, "tensile_surface_stress_averaged_over_directions_N_per_m": 0.5, "outer_atoms_move_out_from_slab_middle_A": {"Al": -0.52, "P": 0.15}}, "ground_state": {"method": "r²SCAN", "program": "dft", "energy_above_hull_meV_per_atom": 5, "magnetic_order": "none"}, "notes_on_the_results": {"notes": ["The remaining notes are on the crystal's structure and ground state.", "The crystal lies 5 meV per atom above another structure of this formula, a measured one (COD 9008831) in space group F-43m."]}, "run_times": {"this_property": ["The learned potential PET-OMat, first guess at the structure, which DFT may not use (4 atoms): 10 s on 4 vCPUs (Intel Xeon).", "The learned potential PET-OMat, screening and relaxations of candidate slabs, 3 runs (at most 128 atoms): from 33 s (1 face) to 2.4 min (12 faces) on 16 vCPUs (AMD EPYC), summing to 4.2 min.", "r²SCAN relaxation in a fixed cell, 6 runs (cell with vacuum): from 6 s (28 atoms, 15 k-points, 4 steps) to 28 s (52 atoms, 6 k-points, 4 steps) on 16 vCPUs, summing to 77 s.", "r²SCAN single point, 10 runs: from 3 s (4 atoms, 156 k-points) to 41 s (40 atoms, 12 k-points, cell with vacuum) on 4 vCPUs, summing to 2.5 min.", "r²SCAN single point, 2 runs (8 k-points, cell with vacuum): 6 s (36 atoms) and 10 s (52 atoms) on 16 vCPUs (AMD EPYC).", "r²SCAN single point with band energies, 3 runs (cell with vacuum): from 15 s (40 atoms, 12 k-points, bands at 16 k-points) to 50 s (52 atoms, 8 k-points, bands at 14 k-points) on 16 vCPUs, summing to 93 s.", "r²SCAN single point with band energies, 2 runs (4 atoms, bands at 1 k-point): 2 s (108 k-points) and 4 s (144 k-points) on 4 vCPUs.", "HSE06 single point with band energies (4 atoms, 144 k-points, bands at 1 k-point): 5 s on 16 vCPUs (AMD EPYC).", "HSE06 single point, 3 runs (cell with vacuum): from 8 s (28 atoms, 4 k-points) to 24 s (20 atoms, 8 k-points) on 16 vCPUs, summing to 47 s.", "Together these used 2.4 vCPU-hours.", "These runs were for 3 cuts of its faces together."]}}